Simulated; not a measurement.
{"formula": "C26H36N2O10Zn", "space_group": "C2", "property": "band gap", "method": {"name": "HSE06, without phonons or spin–orbit coupling, but for the values that name the coupling", "program": "dft", "known_error": "In our tests on crystals of molecules or rare-gas atoms, HSE06's gap was 2 to 4.6 eV narrower than our G₀W₀'s and 3.8 narrower than one measured band gap, though 0.3 above one edge of absorption."}, "notes": ["HSE06's band edges were sought on its k-mesh, at points where the ground state's bands lie at or near their edges, and where its own levels pointed to a narrower gap. So a place that symmetry doesn't fix is usually taken from those bands, and is only rough.", "Coordinates of k are in the reciprocal axes of the conventional cell."], "caution": "The crystal's structure or ground state is in some doubt; see the notes after the results.", "structure": {"cell": {"a": 20.896, "b": 6.318, "c": 10.561, "beta": 104.51}, "sites": [["N", "4c", 0.2046, 0.0249, 0.3275], ["H", "4c", 0.024, 0.4029, 0.1353], ["H", "4c", 0.0388, 0.3409, 0.3788], ["H", "4c", 0.0579, 0.3031, 0.5499], ["H", "4c", 0.0506, 0.9315, 0.3705], ["H", "4c", 0.085, 0.5563, 0.1998], ["H", "4c", 0.068, 0.4715, 0.7921], ["H", "4c", 0.1028, 0.4885, 0.483], ["H", "4c", 0.074, 0.9277, 0.5438], ["H", "4c", 0.1115, 0.1763, 0.2488], ["H", "4c", 0.1253, 0.81, 0.4543], ["H", "4c", 0.1693, 0.1626, 0.5439], ["H", "4c", 0.1677, 0.6466, 0.758], ["H", "4c", 0.1972, 0.8841, 0.3678], ["H", "4c", 0.163, 0.9057, 0.1363], ["H", "4c", 0.1804, 0.91, 0.919], ["H", "4c", 0.2056, 0.1475, 0.1455], ["H", "4c", 0.2185, 0.5889, 0.1098], ["H", "4c", 0.2427, 0.7114, 0.614], ["Zn", "2a", 0, 0.7597, 0], ["C", "4c", 0.0584, 0.0718, 0.884], ["C", "4c", 0.0791, 0.3341, 0.4676], ["C", "4c", 0.0926, 0.9434, 0.4563], ["C", "4c", 0.1144, 0.3858, 0.8113], ["C", "4c", 0.1177, 0.1779, 0.8574], ["C", "4c", 0.1271, 0.1566, 0.4582], ["C", "4c", 0.1536, 0.1815, 0.3349], ["C", "4c", 0.1707, 0.4842, 0.7926], ["C", "4c", 0.189, 0.3937, 0.3401], ["C", "4c", 0.178, 0.0709, 0.883], ["C", "4c", 0.2069, -0.0092, 0.1907], ["C", "4c", 0.2314, 0.3788, 0.8211], ["C", "4c", 0.2344, 0.1709, 0.8663], ["O", "4c", 0.0032, 0.159, 0.8561], ["O", "4c", 0.0446, 0.5426, 0.1288], ["O", "4c", 0.069, 0.8878, 0.9368], ["O", "4c", 0.1618, 0.5649, 0.311], ["O", "4c", 0.2533, 0.3749, 0.3832]], "relaxed_in": "r²SCAN+rVV10", "starting_structure": "a measured one from the Crystallography Open Database"}, "values": {"band_gap_eV": 5.02, "gap_type": "indirect, but nearly direct", "valence_top_at": "zone-boundary point k = (0.5, 0.5, 0)", "conduction_bottom_at": "near k = (0, 0.33, 0.5)", "least_direct_gap_eV": 5.04, "least_direct_gap_at": "near k = (0, 0.33, 0.5)", "band_gap_with_spin_orbit_eV": 5.02}, "ground_state": {"method": "r²SCAN+rVV10", "program": "dft", "energy_above_hull_meV_per_atom": 132, "band_gap_eV": 4.08, "magnetic_order": "none"}, "notes_on_the_results": {"notes": ["Spin–orbit coupling doesn't change the gap in r²SCAN on this structure, and so is taken not to change HSE06's.", "The remaining notes are on the crystal's structure and ground state.", "The crystal's relaxation moved far from the starting structure.", "Its cell's b ends 7% longer than in the measured structure from which it began, which is beyond the usual error."]}, "run_times": {"this_property": ["HSE06 single point with band energies (75 atoms, 9 k-points, bands at 7 k-points): 77 s on 16 vCPUs (Intel Xeon).", "r²SCAN single point, 2 runs (75 atoms): 13 s (16 k-points) and 53 s (72 k-points) on 16 vCPUs (Intel Xeon).", "r²SCAN single point with band energies, 2 runs (75 atoms, 16 k-points): 24 s (bands at 46 k-points) and 45 s (bands at 31 k-points) on 16 vCPUs.", "r²SCAN+SOC single point with band energies (75 atoms, 16 k-points, with a search for the band edges over many further k-points): 4.8 min on 16 vCPUs (Intel Xeon).", "Together these used 2.2 vCPU-hours.", "Of these, the runs added for a study of the band edges with spin–orbit coupling (methods run: r²SCAN, r²SCAN+SOC) used 1.9 vCPU-hours.", "A calculation may also rest on runs that weren't added for it."]}}